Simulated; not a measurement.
{"material": "amorphous Ti₀.₈Ba₀.₂O₁.₈ on GaN", "family": "amorphous insulators on GaN and silicon carbide", "design": {"channel": "GaN", "host": "Ti", "guest": "Ba", "share": 0.2, "nitrogen": 0}, "what": "one periodic stack of amorphous Ti₀.₈Ba₀.₂O₁.₈ and GaN(0001), with two interfaces", "formula": "Ba8Ga120Ti32H18N120O81", "method": "Quenched from the melt with the learned potential PET-MAD, and partly relaxed in r²SCAN with the channel's inner planes held. The barriers use this stack's line-up, HSE06 edges for the channel, and dielectric-dependent PBE0 edges for the vibrating glass. The channel is two mirrored halves, whose backs are capped with hydrogen and face each other across a gap.", "check_against_measurements": {"summary": "Barriers for holes were compared with 18 photoemission values from three groups, mostly of simple oxides on GaN. A change of insulator within one group's values was 0.63 eV off, against 1.03 eV for predicting no change, but among the metal oxides alone it was hardly better than predicting no change. Barriers for electrons failed the same check (1.6 eV off, no better than no change), and oxynitrides, the interface's own dipole and the other properties are unchecked.", "properties": {"barrier for holes": {"bar": "missed, with an error in a change of 0.63 eV, where 0.5 was allowed and predicting no change gives 1.03", "least_change_taken_as_resolved": "0.65 eV"}}, "failed": {"barrier for electrons": "an error in a change of 1.63 eV, against a bar of 0.50 and 1.60 for predicting no change"}}, "known_limit": "Against 12 measured cases on GaN and SiC, ten of this method's conduction edges were within about 0.8 eV, as often high as low. MgO's was about 3 eV too low, and that of an oxide of Al and Ti 1.5 eV too high. So a change in the barrier for electrons between insulators was no better than predicting none.", "caveats": ["By our own rule, a cell is partly crystallised if its cations' strongest Bragg peak is over half a perfect crystal's. Glassy ones have 0.15 to 0.4 of it, and some lie between.", "The hybrid's gaps of these glasses can miss those of real films by about 2 eV either way. Silica's is 9.9 eV against a measured 8.9 (Afanas'ev and Stesmans, 2000), and MgO's barriers on GaN are 2.3 eV for holes and 0.1 for electrons, against a measured 1.2 and 2.8 (Supardan and colleagues, 2019)."], "against_photoemission": "This very pair wasn't compared. In the check's TiO₂ on GaN, the insulator's conduction edge over the channel's valence edge is 0.53 eV above one group's measured value, and the barrier for holes is 0.34 eV above one group's measured value. This design may miss by another amount.", "quench_ps": 13.8, "partly_crystallised": false, "strongest_bragg_peak_of_the_cations": 0.219, "barriers_ev": {"electrons": 1.137, "holes": 0.743}, "r2scan_gap_at_one_k_point_ev": 2.196, "largest_force_left_ev_angstrom": 0.206, "structure_from_learned_potential": {"lattice_angstrom": [[9.567, 5.524, 0.0], [-9.567, 5.524, 0.0], [0.0, 0.0, 48.119]], "sites_fractional": [["Ga", 0.002, 0.5089, 0.5832], ["Ga", 0.1665, 0.8377, 0.5808], ["Ga", 0.999, 0.0011, 0.5832], ["Ga", 0.1643, 0.3397, 0.583], ["Ga", 0.3324, 0.6723, 0.5824], ["Ga", 0.3295, 0.1698, 0.582], ["Ga", 0.4952, 0.5053, 0.582], ["Ga", 0.6634, 0.8344, 0.5812], ["Ga", 0.4935, 0.0041, 0.5811], ["Ga", 0.6636, 0.3372, 0.5879], ["Ga", 0.8301, 0.6701, 0.5825], ["Ga", 0.8256, 0.1646, 0.5844], ["N", 0.1665, 0.671, 0.5683], ["N", 0.3307, 0.0049, 0.5679], ["N", 0.1629, 0.1714, 0.5701], ["N", 0.3295, 0.5035, 0.5685], ["N", 0.4987, 0.8389, 0.5688], ["N", 0.5001, 0.3385, 0.5712], ["N", 0.664, 0.6689, 0.5687], ["N", 0.8323, 0.0027, 0.57], ["N", 0.6637, 0.1729, 0.5708], ["N", 0.829, 0.5009, 0.5714], ["N", 0.9976, 0.8341, 0.569], ["N", 0.9927, 0.3339, 0.5713], ["Ga", 0.1668, 0.6669, 0.5286], ["Ga", 0.3331, 0.0004, 0.5282], ["Ga", 0.1661, 0.1674, 0.5293], ["Ga", 0.3328, 0.5004, 0.5287], ["Ga", 0.4994, 0.8336, 0.5286], ["Ga", 0.5012, 0.3342, 0.5299], ["Ga", 0.6664, 0.6668, 0.5286], ["Ga", 0.8336, 0.0008, 0.5293], ["Ga", 0.6669, 0.1686, 0.5298], ["Ga", 0.8321, 0.4993, 0.5301], ["Ga", 0.9995, 0.8332, 0.5288], ["Ga", 0.9989, 0.3333, 0.5299], ["N", 0.0, 0.5, 0.5158], ["N", 0.1667, 0.8333, 0.5158], ["N", 0.0, 0.0, 0.5158], ["N", 0.1667, 0.3333, 0.5158], ["N", 0.3333, 0.6667, 0.5158], ["N", 0.3333, 0.1667, 0.5158], ["N", 0.5, 0.5, 0.5158], ["N", 0.6667, 0.8333, 0.5158], ["N", 0.5, 0.0, 0.5158], ["N", 0.6667, 0.3333, 0.5158], ["N", 0.8333, 0.6667, 0.5158], ["N", 0.8333, 0.1667, 0.5158], ["Ga", 0.0, 0.5, 0.4751], ["Ga", 0.1667, 0.8333, 0.4751], ["Ga", 0.0, 0.0, 0.4751], ["Ga", 0.1667, 0.3333, 0.4751], ["Ga", 0.3333, 0.6667, 0.4751], ["Ga", 0.3333, 0.1667, 0.4751], ["Ga", 0.5, 0.5, 0.4751], ["Ga", 0.6667, 0.8333, 0.4751], ["Ga", 0.5, 0.0, 0.4751], ["Ga", 0.6667, 0.3333, 0.4751], ["Ga", 0.8333, 0.6667, 0.4751], ["Ga", 0.8333, 0.1667, 0.4751], ["N", 0.1667, 0.6667, 0.4618], ["N", 0.3333, 1.0, 0.4618], ["N", 0.1667, 0.1667, 0.4618], ["N", 0.3333, 0.5, 0.4618], ["N", 0.5, 0.8333, 0.4618], ["N", 0.5, 0.3333, 0.4618], ["N", 0.6667, 0.6667, 0.4618], ["N", 0.8333, 1.0, 0.4618], ["N", 0.6667, 0.1667, 0.4618], ["N", 0.8333, 0.5, 0.4618], ["N", 0.0, 0.8333, 0.4618], ["N", 1.0, 0.3333, 0.4618], ["Ga", 0.1667, 0.6667, 0.4212], ["Ga", 0.3333, 1.0, 0.4212], ["Ga", 0.1667, 0.1667, 0.4212], ["Ga", 0.3333, 0.5, 0.4212], ["Ga", 0.5, 0.8333, 0.4212], ["Ga", 0.5, 0.3333, 0.4212], ["Ga", 0.6667, 0.6667, 0.4212], ["Ga", 0.8333, 1.0, 0.4212], ["Ga", 0.6667, 0.1667, 0.4212], ["Ga", 0.8333, 0.5, 0.4212], ["Ga", 0.0, 0.8333, 0.4212], ["Ga", 1.0, 0.3333, 0.4212], ["N", 0.0, 0.5, 0.4079], ["N", 0.1667, 0.8333, 0.4079], ["N", 0.0, 0.0, 0.4079], ["N", 0.1667, 0.3333, 0.4079], ["N", 0.3333, 0.6667, 0.4079], ["N", 0.3333, 0.1667, 0.4079], ["N", 0.5, 0.5, 0.4079], ["N", 0.6667, 0.8333, 0.4079], ["N", 0.5, 0.0, 0.4079], ["N", 0.6667, 0.3333, 0.4079], ["N", 0.8333, 0.6667, 0.4079], ["N", 0.8333, 0.1667, 0.4079], ["Ga", 0.0, 0.5, 0.3672], ["Ga", 0.1667, 0.8333, 0.3672], ["Ga", 0.0, 0.0, 0.3672], ["Ga", 0.1667, 0.3333, 0.3672], ["Ga", 0.3333, 0.6667, 0.3672], ["Ga", 0.3333, 0.1667, 0.3672], ["Ga", 0.5, 0.5, 0.3672], ["Ga", 0.6667, 0.8333, 0.3672], ["Ga", 0.5, 0.0, 0.3672], ["Ga", 0.6667, 0.3333, 0.3672], ["Ga", 0.8333, 0.6667, 0.3672], ["Ga", 0.8333, 0.1667, 0.3672], ["N", 0.1667, 0.6667, 0.3539], ["N", 0.3333, 1.0, 0.3539], ["N", 0.1667, 0.1667, 0.3539], ["N", 0.3333, 0.5, 0.3539], ["N", 0.5, 0.8333, 0.3539], ["N", 0.5, 0.3333, 0.3539], ["N", 0.6667, 0.6667, 0.3539], ["N", 0.8333, 1.0, 0.3539], ["N", 0.6667, 0.1667, 0.3539], ["N", 0.8333, 0.5, 0.3539], ["N", 0.0, 0.8333, 0.3539], ["N", 1.0, 0.3333, 0.3539], ["H", 0.3333, 1.0, 0.3327], ["H", 0.1667, 0.1667, 0.3327], ["H", 0.3333, 0.5, 0.3327], ["H", 0.5, 0.8333, 0.3327], ["H", 0.6667, 0.6667, 0.3327], ["H", 0.6667, 0.1667, 0.3327], ["H", 0.8333, 0.5, 0.3327], ["H", 0.0, 0.8333, 0.3327], ["H", 1.0, 0.3333, 0.3327], ["Ga", 0.0016, 0.4987, 0.0037], ["Ga", 0.1601, 0.8256, 0.0014], ["Ga", 0.0031, 0.9982, 0.0028], ["Ga", 0.1715, 0.3328, 0.0029], ["Ga", 0.3315, 0.6676, 0.0003], ["Ga", 0.3463, 0.1589, 0.0002], ["Ga", 0.5004, 0.5029, 0.0004], ["Ga", 0.6661, 0.8393, 0.9976], ["Ga", 0.4911, 0.0124, 0.9999], ["Ga", 0.6715, 0.3317, 0.9982], ["Ga", 0.8239, 0.6603, 0.9984], ["Ga", 0.842, 0.1705, 0.9995], ["N", 0.1677, 0.665, 0.015], ["N", 0.3204, 0.9875, 0.0163], ["N", 0.1771, 0.1657, 0.0135], ["N", 0.3353, 0.5038, 0.0141], ["N", 0.4978, 0.8408, 0.0105], ["N", 0.5062, 0.3367, 0.012], ["N", 0.6639, 0.6727, 0.0129], ["N", 0.8344, 0.001, 0.0129], ["N", 0.6711, 0.1659, 0.0125], ["N", 0.8323, 0.4993, 0.0135], ["N", 0.9923, 0.825, 0.0128], ["N", 0.0044, 0.3323, 0.0151], ["Ga", 0.1676, 0.6671, 0.0548], ["Ga", 0.3318, 0.9984, 0.0554], ["Ga", 0.1689, 0.1664, 0.0542], ["Ga", 0.3341, 0.5011, 0.0544], ["Ga", 0.5001, 0.8348, 0.0528], ["Ga", 0.5013, 0.334, 0.0534], ["Ga", 0.6668, 0.6682, 0.0535], ["Ga", 0.8325, 0.0, 0.0537], ["Ga", 0.6677, 0.1669, 0.0534], ["Ga", 0.8322, 0.5, 0.0539], ["Ga", 0.9987, 0.8312, 0.0539], ["Ga", 0.0001, 0.3326, 0.055], ["N", 0.0, 0.5, 0.0673], ["N", 0.1667, 0.8333, 0.0673], ["N", 0.0, 0.0, 0.0673], ["N", 0.1667, 0.3333, 0.0673], ["N", 0.3333, 0.6667, 0.0673], ["N", 0.3333, 0.1667, 0.0673], ["N", 0.5, 0.5, 0.0673], ["N", 0.6667, 0.8333, 0.0673], ["N", 0.5, 0.0, 0.0673], ["N", 0.6667, 0.3333, 0.0673], ["N", 0.8333, 0.6667, 0.0673], ["N", 0.8333, 0.1667, 0.0673], ["Ga", 0.0, 0.5, 0.1079], ["Ga", 0.1667, 0.8333, 0.1079], ["Ga", 0.0, 0.0, 0.1079], ["Ga", 0.1667, 0.3333, 0.1079], ["Ga", 0.3333, 0.6667, 0.1079], ["Ga", 0.3333, 0.1667, 0.1079], ["Ga", 0.5, 0.5, 0.1079], ["Ga", 0.6667, 0.8333, 0.1079], ["Ga", 0.5, 0.0, 0.1079], ["Ga", 0.6667, 0.3333, 0.1079], ["Ga", 0.8333, 0.6667, 0.1079], ["Ga", 0.8333, 0.1667, 0.1079], ["N", 0.1667, 0.6667, 0.1213], ["N", 0.3333, 1.0, 0.1213], ["N", 0.1667, 0.1667, 0.1213], ["N", 0.3333, 0.5, 0.1213], ["N", 0.5, 0.8333, 0.1213], ["N", 0.5, 0.3333, 0.1213], ["N", 0.6667, 0.6667, 0.1213], ["N", 0.8333, 1.0, 0.1213], ["N", 0.6667, 0.1667, 0.1213], ["N", 0.8333, 0.5, 0.1213], ["N", 0.0, 0.8333, 0.1213], ["N", 1.0, 0.3333, 0.1213], ["Ga", 0.1667, 0.6667, 0.1619], ["Ga", 0.3333, 1.0, 0.1619], ["Ga", 0.1667, 0.1667, 0.1619], ["Ga", 0.3333, 0.5, 0.1619], ["Ga", 0.5, 0.8333, 0.1619], ["Ga", 0.5, 0.3333, 0.1619], ["Ga", 0.6667, 0.6667, 0.1619], ["Ga", 0.8333, 1.0, 0.1619], ["Ga", 0.6667, 0.1667, 0.1619], ["Ga", 0.8333, 0.5, 0.1619], ["Ga", 0.0, 0.8333, 0.1619], ["Ga", 1.0, 0.3333, 0.1619], ["N", 0.0, 0.5, 0.1752], ["N", 0.1667, 0.8333, 0.1752], ["N", 0.0, 0.0, 0.1752], ["N", 0.1667, 0.3333, 0.1752], ["N", 0.3333, 0.6667, 0.1752], ["N", 0.3333, 0.1667, 0.1752], ["N", 0.5, 0.5, 0.1752], ["N", 0.6667, 0.8333, 0.1752], ["N", 0.5, 0.0, 0.1752], ["N", 0.6667, 0.3333, 0.1752], ["N", 0.8333, 0.6667, 0.1752], ["N", 0.8333, 0.1667, 0.1752], ["Ga", 0.0, 0.5, 0.2159], ["Ga", 0.1667, 0.8333, 0.2159], ["Ga", 0.0, 0.0, 0.2159], ["Ga", 0.1667, 0.3333, 0.2159], ["Ga", 0.3333, 0.6667, 0.2159], ["Ga", 0.3333, 0.1667, 0.2159], ["Ga", 0.5, 0.5, 0.2159], ["Ga", 0.6667, 0.8333, 0.2159], ["Ga", 0.5, 0.0, 0.2159], ["Ga", 0.6667, 0.3333, 0.2159], ["Ga", 0.8333, 0.6667, 0.2159], ["Ga", 0.8333, 0.1667, 0.2159], ["N", 0.1667, 0.6667, 0.2292], ["N", 0.3333, 1.0, 0.2292], ["N", 0.1667, 0.1667, 0.2292], ["N", 0.3333, 0.5, 0.2292], ["N", 0.5, 0.8333, 0.2292], ["N", 0.5, 0.3333, 0.2292], ["N", 0.6667, 0.6667, 0.2292], ["N", 0.8333, 1.0, 0.2292], ["N", 0.6667, 0.1667, 0.2292], ["N", 0.8333, 0.5, 0.2292], ["N", 0.0, 0.8333, 0.2292], ["N", 1.0, 0.3333, 0.2292], ["H", 0.3333, 1.0, 0.2504], ["H", 0.1667, 0.1667, 0.2504], ["H", 0.3333, 0.5, 0.2504], ["H", 0.5, 0.8333, 0.2504], ["H", 0.6667, 0.6667, 0.2504], ["H", 0.6667, 0.1667, 0.2504], ["H", 0.8333, 0.5, 0.2504], ["H", 0.0, 0.8333, 0.2504], ["H", 1.0, 0.3333, 0.2504], ["Ti", 0.1773, 0.5883, 0.8295], ["Ti", 0.154, 0.7002, 0.6424], ["Ti", 0.8417, 0.14, 0.8852], ["O", 0.4257, 0.5262, 0.9127], ["O", 0.448, 0.1166, 0.9724], ["Ti", 0.9556, 0.8346, 0.644], ["Ti", 0.6321, 0.8425, 0.7734], ["O", 0.7352, 0.3514, 0.8393], ["Ti", 0.626, 0.9768, 0.6355], ["O", 0.7266, 0.3287, 0.9609], ["O", 0.4893, 0.5443, 0.6195], ["O", 0.9517, 0.3471, 0.8702], ["O", 0.7896, 0.8642, 0.7551], ["O", 0.6292, 0.995, 0.747], ["Ti", 0.9758, 0.6936, 0.7991], ["O", 0.1695, 0.971, 0.8783], ["O", 0.0104, 0.1744, 0.6726], ["O", 0.308, 0.8546, 0.6654], ["O", 0.1538, 0.7218, 0.8102], ["O", 0.3121, 0.2816, 0.8691], ["O", 0.3777, 0.9124, 0.8605], ["Ti", 0.8514, 0.7481, 0.74], ["O", 0.3522, 0.4536, 0.7708], ["O", 0.4683, 0.0776, 0.7868], ["O", 0.6309, 0.525, 0.6627], ["O", 0.9672, 0.8626, 0.7132], ["O", 0.1555, 0.4526, 0.9197], ["O", 0.7943, 0.2363, 0.9123], ["O", 0.1463, 0.5203, 0.7584], ["O", 0.8061, 0.8205, 0.6629], ["O", 0.1804, 0.1792, 0.9198], ["Ti", 0.6499, 0.6767, 0.6432], ["Ti", 0.6111, 0.3408, 0.663], ["O", 0.3408, 0.6125, 0.8176], ["Ti", 0.3376, 0.0275, 0.6429], ["O", 0.9889, 0.7906, 0.7674], ["Ti", 0.3732, 0.4734, 0.8757], ["Ti", 0.1757, 0.1969, 0.6707], ["O", 0.6349, 0.9645, 0.7985], ["Ti", 0.0788, 0.4986, 0.8881], ["O", 0.6234, 0.4339, 0.9153], ["Ti", 0.7299, 0.8926, 0.9239], ["O", 0.3156, 0.3749, 0.6652], ["O", 0.2747, 0.9841, 0.7267], ["O", 0.8844, 0.3556, 0.736], ["Ba", 0.2933, 0.8361, 0.7629], ["O", 0.9758, 0.5309, 0.9168], ["Ba", 0.5247, 0.172, 0.9232], ["O", 0.6659, 0.8642, 0.9593], ["O", 0.5242, 0.5776, 0.8576], ["O", 0.018, 0.501, 0.9657], ["Ba", 0.3883, 0.2551, 0.7477], ["O", 0.6153, 0.701, 0.7989], ["O", 0.5852, 0.9334, 0.6711], ["Ba", 0.4604, 0.1823, 0.8333], ["Ba", 0.7736, 0.5771, 0.8683], ["Ba", 0.5715, 0.8415, 0.8455], ["O", 0.8053, 0.5635, 0.7341], ["Ti", 0.5321, 0.5365, 0.6979], ["O", 0.2215, 0.5862, 0.6652], ["Ti", 0.6304, 0.5682, 0.9356], ["O", 0.4495, 0.7213, 0.7623], ["O", 0.7861, 0.1311, 0.623], ["O", 0.6252, 0.2582, 0.749], ["O", 0.6683, 0.9604, 0.8959], ["O", 0.8958, 0.5175, 0.7835], ["Ba", 0.946, 0.3511, 0.6556], ["Ti", 0.4511, 0.5348, 0.8029], ["Ti", 0.1449, 0.6578, 0.9425], ["O", 0.1782, 0.3753, 0.6208], ["O", 0.3678, 0.4781, 0.7175], ["Ti", 0.8471, 0.2909, 0.8312], ["O", 0.4608, 0.162, 0.6662], ["Ti", 0.3884, 0.7545, 0.6802], ["O", 0.3497, 0.7214, 0.7149], ["O", 0.888, 0.7129, 0.8263], ["O", 0.1901, 0.3274, 0.9642], ["Ti", 0.3214, 0.5617, 0.745], ["O", 0.8987, 0.055, 0.9193], ["O", 0.9063, 0.2152, 0.9619], ["O", 0.72, 0.731, 0.9126], ["O", 0.0189, 0.0168, 0.9649], ["O", 0.2349, 0.7613, 0.9105], ["O", 0.1651, 0.0092, 0.6639], ["O", 0.6671, 0.3431, 0.6269], ["O", 0.4753, 0.508, 0.9623], ["Ti", 0.8766, 0.3552, 0.9425], ["O", 0.0366, 0.4265, 0.8168], ["Ti", 0.3205, 0.5159, 0.6402], ["O", 0.8114, 0.693, 0.6205], ["Ti", 0.2176, 0.8311, 0.8767], ["O", 0.1862, 0.8527, 0.619], ["O", 0.3254, 0.6744, 0.6202], ["Ti", 0.9589, 0.4114, 0.77], ["O", 0.7624, 0.1188, 0.8505], ["O", 0.1529, 0.7916, 0.9633], ["O", 0.3025, 0.64, 0.9606], ["O", 0.7627, 0.6162, 0.9623], ["O", 0.6618, 0.6774, 0.7165], ["Ba", 0.7926, 0.983, 0.7063], ["Ti", 0.1521, 0.9717, 0.7035], ["O", 0.3283, 0.1469, 0.6194], ["Ti", 0.3053, 0.4887, 0.9428], ["O", 0.4619, 0.3882, 0.8126], ["Ti", 0.1548, 0.1306, 0.8837], ["O", 0.0213, 0.7203, 0.6611], ["O", 0.0008, 0.9775, 0.6205], ["O", 0.1865, 0.1515, 0.7077], ["O", 0.4954, 0.6578, 0.6678], ["O", 0.7476, 0.342, 0.6844], ["O", 0.5605, 0.3848, 0.7064], ["O", 0.0289, 0.5516, 0.6203], ["O", 0.0002, 0.1301, 0.8721], ["O", 0.485, 0.0016, 0.6204], ["Ti", 0.7343, 0.3857, 0.7233], ["O", 0.0938, 0.6439, 0.863], ["Ti", 0.6353, 0.1161, 0.7726], ["Ti", 0.0415, 0.1569, 0.9452], ["O", 0.8151, 0.2427, 0.7917], ["O", 0.6427, 0.8325, 0.62], ["O", 0.2415, 0.5272, 0.8667]]}, "structure_after_r2scan": {"lattice_angstrom": [[9.567, 5.524, 0.0], [-9.567, 5.524, 0.0], [0.0, 0.0, 48.119]], "sites_fractional": [["Ga", 0.0045, 0.5087, 0.5845], ["Ga", 0.1691, 0.8364, 0.5812], ["Ga", 0.0011, 1.0, 0.583], ["Ga", 0.1678, 0.3387, 0.5834], ["Ga", 0.335, 0.6705, 0.5829], ["Ga", 0.3326, 0.1683, 0.5817], ["Ga", 0.4979, 0.5039, 0.5822], ["Ga", 0.6661, 0.833, 0.5812], ["Ga", 0.4965, 0.0025, 0.5809], ["Ga", 0.6668, 0.3356, 0.5871], ["Ga", 0.8327, 0.6687, 0.5824], ["Ga", 0.8293, 0.1646, 0.584], ["N", 0.1688, 0.6694, 0.5689], ["N", 0.333, 0.0028, 0.5679], ["N", 0.1656, 0.1705, 0.5701], ["N", 0.3324, 0.5026, 0.5688], ["N", 0.501, 0.837, 0.5689], ["N", 0.503, 0.3377, 0.5709], ["N", 0.6665, 0.6677, 0.5689], ["N", 0.8344, 0.0017, 0.5698], ["N", 0.6664, 0.1713, 0.5705], ["N", 0.8326, 0.5003, 0.5713], ["N", 0.0002, 0.8332, 0.569], ["N", 0.9967, 0.3349, 0.5717], ["Ga", 0.167, 0.6667, 0.529], ["Ga", 0.3333, 0.0001, 0.5282], ["Ga", 0.1664, 0.1674, 0.5294], ["Ga", 0.3331, 0.5004, 0.5289], ["Ga", 0.4996, 0.8334, 0.5288], ["Ga", 0.5015, 0.3343, 0.5299], ["Ga", 0.6667, 0.6666, 0.5287], ["Ga", 0.8338, 0.0007, 0.5293], ["Ga", 0.6671, 0.1683, 0.5297], ["Ga", 0.8329, 0.4993, 0.5302], ["Ga", 0.9999, 0.8331, 0.5289], ["Ga", 0.9995, 0.3337, 0.5302], ["N", 0.0, 0.5, 0.5158], ["N", 0.1667, 0.8333, 0.5158], ["N", 0.0, 0.0, 0.5158], ["N", 0.1667, 0.3333, 0.5158], ["N", 0.3333, 0.6667, 0.5158], ["N", 0.3333, 0.1667, 0.5158], ["N", 0.5, 0.5, 0.5158], ["N", 0.6667, 0.8333, 0.5158], ["N", 0.5, 0.0, 0.5158], ["N", 0.6667, 0.3333, 0.5158], ["N", 0.8333, 0.6667, 0.5158], ["N", 0.8333, 0.1667, 0.5158], ["Ga", 0.0, 0.5, 0.4751], ["Ga", 0.1667, 0.8333, 0.4751], ["Ga", 0.0, 0.0, 0.4751], ["Ga", 0.1667, 0.3333, 0.4751], ["Ga", 0.3333, 0.6667, 0.4751], ["Ga", 0.3333, 0.1667, 0.4751], ["Ga", 0.5, 0.5, 0.4751], ["Ga", 0.6667, 0.8333, 0.4751], ["Ga", 0.5, 0.0, 0.4751], ["Ga", 0.6667, 0.3333, 0.4751], ["Ga", 0.8333, 0.6667, 0.4751], ["Ga", 0.8333, 0.1667, 0.4751], ["N", 0.1667, 0.6667, 0.4618], ["N", 0.3333, 1.0, 0.4618], ["N", 0.1667, 0.1667, 0.4618], ["N", 0.3333, 0.5, 0.4618], ["N", 0.5, 0.8333, 0.4618], ["N", 0.5, 0.3333, 0.4618], ["N", 0.6667, 0.6667, 0.4618], ["N", 0.8333, 1.0, 0.4618], ["N", 0.6667, 0.1667, 0.4618], ["N", 0.8333, 0.5, 0.4618], ["N", 0.0, 0.8333, 0.4618], ["N", 1.0, 0.3333, 0.4618], ["Ga", 0.1667, 0.6667, 0.4212], ["Ga", 0.3333, 1.0, 0.4212], ["Ga", 0.1667, 0.1667, 0.4212], ["Ga", 0.3333, 0.5, 0.4212], ["Ga", 0.5, 0.8333, 0.4212], ["Ga", 0.5, 0.3333, 0.4212], ["Ga", 0.6667, 0.6667, 0.4212], ["Ga", 0.8333, 1.0, 0.4212], ["Ga", 0.6667, 0.1667, 0.4212], ["Ga", 0.8333, 0.5, 0.4212], ["Ga", 0.0, 0.8333, 0.4212], ["Ga", 1.0, 0.3333, 0.4212], ["N", 0.0, 0.5, 0.4079], ["N", 0.1667, 0.8333, 0.4079], ["N", 0.0, 0.0, 0.4079], ["N", 0.1667, 0.3333, 0.4079], ["N", 0.3333, 0.6667, 0.4079], ["N", 0.3333, 0.1667, 0.4079], ["N", 0.5, 0.5, 0.4079], ["N", 0.6667, 0.8333, 0.4079], ["N", 0.5, 0.0, 0.4079], ["N", 0.6667, 0.3333, 0.4079], ["N", 0.8333, 0.6667, 0.4079], ["N", 0.8333, 0.1667, 0.4079], ["Ga", 0.0, 0.5, 0.3672], ["Ga", 0.1667, 0.8333, 0.3672], ["Ga", 0.0, 0.0, 0.3672], ["Ga", 0.1667, 0.3333, 0.3672], ["Ga", 0.3333, 0.6667, 0.3672], ["Ga", 0.3333, 0.1667, 0.3672], ["Ga", 0.5, 0.5, 0.3672], ["Ga", 0.6667, 0.8333, 0.3672], ["Ga", 0.5, 0.0, 0.3672], ["Ga", 0.6667, 0.3333, 0.3672], ["Ga", 0.8333, 0.6667, 0.3672], ["Ga", 0.8333, 0.1667, 0.3672], ["N", 0.1667, 0.6667, 0.3539], ["N", 0.3333, 1.0, 0.3539], ["N", 0.1667, 0.1667, 0.3539], ["N", 0.3333, 0.5, 0.3539], ["N", 0.5, 0.8333, 0.3539], ["N", 0.5, 0.3333, 0.3539], ["N", 0.6667, 0.6667, 0.3539], ["N", 0.8333, 1.0, 0.3539], ["N", 0.6667, 0.1667, 0.3539], ["N", 0.8333, 0.5, 0.3539], ["N", 0.0, 0.8333, 0.3539], ["N", 1.0, 0.3333, 0.3539], ["H", 0.3333, 1.0, 0.3327], ["H", 0.1667, 0.1667, 0.3327], ["H", 0.3333, 0.5, 0.3327], ["H", 0.5, 0.8333, 0.3327], ["H", 0.6667, 0.6667, 0.3327], ["H", 0.6667, 0.1667, 0.3327], ["H", 0.8333, 0.5, 0.3327], ["H", 0.0, 0.8333, 0.3327], ["H", 1.0, 0.3333, 0.3327], ["Ga", 0.0017, 0.4974, 0.0035], ["Ga", 0.1605, 0.8238, 0.0007], ["Ga", 0.0034, 0.9969, 0.0024], ["Ga", 0.1714, 0.3309, 0.0028], ["Ga", 0.3316, 0.6659, 0.0002], ["Ga", 0.346, 0.1572, 1.0], ["Ga", 0.5008, 0.5014, 0.0], ["Ga", 0.6656, 0.8383, 0.9979], ["Ga", 0.4911, 0.0108, 0.9997], ["Ga", 0.6718, 0.3304, 0.998], ["Ga", 0.8235, 0.6588, 0.9978], ["Ga", 0.8421, 0.1689, 0.9994], ["N", 0.1679, 0.6636, 0.0148], ["N", 0.3203, 0.9862, 0.0162], ["N", 0.1768, 0.1641, 0.0134], ["N", 0.3354, 0.502, 0.0139], ["N", 0.4973, 0.8393, 0.0108], ["N", 0.506, 0.3349, 0.012], ["N", 0.664, 0.6712, 0.0127], ["N", 0.8351, 0.9999, 0.0129], ["N", 0.6714, 0.1647, 0.0125], ["N", 0.8326, 0.4985, 0.0133], ["N", 0.9928, 0.8237, 0.0125], ["N", 0.0045, 0.331, 0.015], ["Ga", 0.1676, 0.6671, 0.0547], ["Ga", 0.3316, 0.9982, 0.0553], ["Ga", 0.1689, 0.1663, 0.0541], ["Ga", 0.3341, 0.5009, 0.0543], ["Ga", 0.4997, 0.8347, 0.0528], ["Ga", 0.5013, 0.3339, 0.0533], ["Ga", 0.6668, 0.6679, 0.0533], ["Ga", 0.8327, 1.0, 0.0536], ["Ga", 0.6677, 0.1667, 0.0534], ["Ga", 0.8323, 0.5, 0.0537], ["Ga", 0.9987, 0.8309, 0.0536], ["Ga", 0.0001, 0.3326, 0.0548], ["N", 0.0, 0.5, 0.0673], ["N", 0.1667, 0.8333, 0.0673], ["N", 0.0, 0.0, 0.0673], ["N", 0.1667, 0.3333, 0.0673], ["N", 0.3333, 0.6667, 0.0673], ["N", 0.3333, 0.1667, 0.0673], ["N", 0.5, 0.5, 0.0673], ["N", 0.6667, 0.8333, 0.0673], ["N", 0.5, 0.0, 0.0673], ["N", 0.6667, 0.3333, 0.0673], ["N", 0.8333, 0.6667, 0.0673], ["N", 0.8333, 0.1667, 0.0673], ["Ga", 0.0, 0.5, 0.1079], ["Ga", 0.1667, 0.8333, 0.1079], ["Ga", 0.0, 0.0, 0.1079], ["Ga", 0.1667, 0.3333, 0.1079], ["Ga", 0.3333, 0.6667, 0.1079], ["Ga", 0.3333, 0.1667, 0.1079], ["Ga", 0.5, 0.5, 0.1079], ["Ga", 0.6667, 0.8333, 0.1079], ["Ga", 0.5, 0.0, 0.1079], ["Ga", 0.6667, 0.3333, 0.1079], ["Ga", 0.8333, 0.6667, 0.1079], ["Ga", 0.8333, 0.1667, 0.1079], ["N", 0.1667, 0.6667, 0.1213], ["N", 0.3333, 1.0, 0.1213], ["N", 0.1667, 0.1667, 0.1213], ["N", 0.3333, 0.5, 0.1213], ["N", 0.5, 0.8333, 0.1213], ["N", 0.5, 0.3333, 0.1213], ["N", 0.6667, 0.6667, 0.1213], ["N", 0.8333, 1.0, 0.1213], ["N", 0.6667, 0.1667, 0.1213], ["N", 0.8333, 0.5, 0.1213], ["N", 0.0, 0.8333, 0.1213], ["N", 1.0, 0.3333, 0.1213], ["Ga", 0.1667, 0.6667, 0.1619], ["Ga", 0.3333, 1.0, 0.1619], ["Ga", 0.1667, 0.1667, 0.1619], ["Ga", 0.3333, 0.5, 0.1619], ["Ga", 0.5, 0.8333, 0.1619], ["Ga", 0.5, 0.3333, 0.1619], ["Ga", 0.6667, 0.6667, 0.1619], ["Ga", 0.8333, 1.0, 0.1619], ["Ga", 0.6667, 0.1667, 0.1619], ["Ga", 0.8333, 0.5, 0.1619], ["Ga", 0.0, 0.8333, 0.1619], ["Ga", 1.0, 0.3333, 0.1619], ["N", 0.0, 0.5, 0.1752], ["N", 0.1667, 0.8333, 0.1752], ["N", 0.0, 0.0, 0.1752], ["N", 0.1667, 0.3333, 0.1752], ["N", 0.3333, 0.6667, 0.1752], ["N", 0.3333, 0.1667, 0.1752], ["N", 0.5, 0.5, 0.1752], ["N", 0.6667, 0.8333, 0.1752], ["N", 0.5, 0.0, 0.1752], ["N", 0.6667, 0.3333, 0.1752], ["N", 0.8333, 0.6667, 0.1752], ["N", 0.8333, 0.1667, 0.1752], ["Ga", 0.0, 0.5, 0.2159], ["Ga", 0.1667, 0.8333, 0.2159], ["Ga", 0.0, 0.0, 0.2159], ["Ga", 0.1667, 0.3333, 0.2159], ["Ga", 0.3333, 0.6667, 0.2159], ["Ga", 0.3333, 0.1667, 0.2159], ["Ga", 0.5, 0.5, 0.2159], ["Ga", 0.6667, 0.8333, 0.2159], ["Ga", 0.5, 0.0, 0.2159], ["Ga", 0.6667, 0.3333, 0.2159], ["Ga", 0.8333, 0.6667, 0.2159], ["Ga", 0.8333, 0.1667, 0.2159], ["N", 0.1667, 0.6667, 0.2292], ["N", 0.3333, 1.0, 0.2292], ["N", 0.1667, 0.1667, 0.2292], ["N", 0.3333, 0.5, 0.2292], ["N", 0.5, 0.8333, 0.2292], ["N", 0.5, 0.3333, 0.2292], ["N", 0.6667, 0.6667, 0.2292], ["N", 0.8333, 1.0, 0.2292], ["N", 0.6667, 0.1667, 0.2292], ["N", 0.8333, 0.5, 0.2292], ["N", 0.0, 0.8333, 0.2292], ["N", 1.0, 0.3333, 0.2292], ["H", 0.3333, 1.0, 0.2504], ["H", 0.1667, 0.1667, 0.2504], ["H", 0.3333, 0.5, 0.2504], ["H", 0.5, 0.8333, 0.2504], ["H", 0.6667, 0.6667, 0.2504], ["H", 0.6667, 0.1667, 0.2504], ["H", 0.8333, 0.5, 0.2504], ["H", 0.0, 0.8333, 0.2504], ["H", 1.0, 0.3333, 0.2504], ["Ti", 0.188, 0.5711, 0.8289], ["Ti", 0.1595, 0.6981, 0.6439], ["Ti", 0.8416, 0.1319, 0.8858], ["O", 0.4253, 0.518, 0.9127], ["O", 0.4468, 0.113, 0.9721], ["Ti", 0.9623, 0.8314, 0.6431], ["Ti", 0.6417, 0.8211, 0.7753], ["O", 0.7403, 0.3282, 0.8378], ["Ti", 0.6374, 0.9768, 0.6347], ["O", 0.7241, 0.3246, 0.9609], ["O", 0.4945, 0.5391, 0.6199], ["O", 0.9527, 0.3325, 0.8713], ["O", 0.796, 0.8388, 0.7572], ["O", 0.6314, 0.9625, 0.7484], ["Ti", 0.9983, 0.6828, 0.7985], ["O", 0.1709, 0.9634, 0.8787], ["O", 0.0173, 0.1598, 0.6758], ["O", 0.3173, 0.8573, 0.6646], ["O", 0.1745, 0.7073, 0.8084], ["O", 0.3062, 0.2739, 0.8674], ["O", 0.3712, 0.8987, 0.8597], ["Ti", 0.8653, 0.7311, 0.7405], ["O", 0.3822, 0.4085, 0.781], ["O", 0.474, 0.0591, 0.785], ["O", 0.6335, 0.5136, 0.6631], ["O", 0.9722, 0.8454, 0.7128], ["O", 0.1589, 0.4532, 0.9199], ["O", 0.7913, 0.23, 0.9128], ["O", 0.1619, 0.4771, 0.7626], ["O", 0.8126, 0.8129, 0.6626], ["O", 0.1765, 0.1799, 0.9185], ["Ti", 0.6548, 0.6685, 0.6438], ["Ti", 0.6252, 0.3362, 0.6622], ["O", 0.3476, 0.5883, 0.8175], ["Ti", 0.3471, 0.0263, 0.6424], ["O", 0.0079, 0.7776, 0.7666], ["Ti", 0.3637, 0.4608, 0.8768], ["Ti", 0.1852, 0.1879, 0.6737], ["O", 0.6406, 0.9468, 0.7995], ["Ti", 0.0737, 0.4933, 0.888], ["O", 0.6241, 0.4294, 0.9141], ["Ti", 0.725, 0.8878, 0.9246], ["O", 0.317, 0.3727, 0.6681], ["O", 0.2755, 0.9449, 0.7223], ["O", 0.9078, 0.3548, 0.7355], ["Ba", 0.3087, 0.8034, 0.7587], ["O", 0.9727, 0.5206, 0.9168], ["Ba", 0.5262, 0.1665, 0.9231], ["O", 0.6626, 0.8647, 0.9599], ["O", 0.5079, 0.5672, 0.8562], ["O", 0.0173, 0.4961, 0.9657], ["Ba", 0.3983, 0.2116, 0.7446], ["O", 0.6336, 0.6942, 0.8045], ["O", 0.5998, 0.9345, 0.6703], ["Ba", 0.4629, 0.1587, 0.832], ["Ba", 0.7494, 0.5508, 0.8609], ["Ba", 0.5677, 0.8335, 0.8472], ["O", 0.8167, 0.5476, 0.735], ["Ti", 0.5366, 0.5197, 0.6993], ["O", 0.2296, 0.5867, 0.6657], ["Ti", 0.6318, 0.5632, 0.9347], ["O", 0.4639, 0.6848, 0.7635], ["O", 0.7967, 0.1326, 0.6225], ["O", 0.6427, 0.2298, 0.7464], ["O", 0.6615, 0.9559, 0.8973], ["O", 0.9145, 0.5037, 0.7843], ["Ba", 0.9654, 0.3422, 0.6567], ["Ti", 0.4881, 0.5233, 0.8121], ["Ti", 0.1449, 0.6498, 0.9424], ["O", 0.1864, 0.3712, 0.6214], ["O", 0.3813, 0.4494, 0.7241], ["Ti", 0.8555, 0.2719, 0.8307], ["O", 0.4711, 0.1615, 0.666], ["Ti", 0.4071, 0.7601, 0.6787], ["O", 0.3913, 0.7444, 0.713], ["O", 0.9189, 0.7108, 0.8264], ["O", 0.1904, 0.323, 0.9642], ["Ti", 0.3387, 0.5043, 0.7562], ["O", 0.8957, 0.0489, 0.9192], ["O", 0.9061, 0.2106, 0.9619], ["O", 0.7119, 0.7265, 0.9123], ["O", 0.0213, 0.0147, 0.9645], ["O", 0.2285, 0.7467, 0.9093], ["O", 0.175, 0.0111, 0.6618], ["O", 0.675, 0.3386, 0.6261], ["O", 0.4769, 0.5042, 0.9619], ["Ti", 0.8742, 0.3498, 0.9425], ["O", 0.044, 0.4053, 0.8182], ["Ti", 0.3278, 0.512, 0.641], ["O", 0.8181, 0.6853, 0.6207], ["Ti", 0.2106, 0.8179, 0.8759], ["O", 0.1868, 0.8468, 0.6193], ["O", 0.3312, 0.6687, 0.6208], ["Ti", 0.969, 0.3897, 0.7705], ["O", 0.7632, 0.1026, 0.851], ["O", 0.1546, 0.7861, 0.9629], ["O", 0.3037, 0.637, 0.9606], ["O", 0.7645, 0.614, 0.9617], ["O", 0.6721, 0.6614, 0.716], ["Ba", 0.7913, 0.955, 0.7063], ["Ti", 0.1533, 0.9374, 0.6995], ["O", 0.3404, 0.1456, 0.6186], ["Ti", 0.3055, 0.4842, 0.943], ["O", 0.5473, 0.4105, 0.8231], ["Ti", 0.1515, 0.1206, 0.8829], ["O", 0.038, 0.7343, 0.6643], ["O", 0.0008, 0.9741, 0.6202], ["O", 0.1957, 0.1213, 0.7082], ["O", 0.5049, 0.6507, 0.6683], ["O", 0.7636, 0.3365, 0.6838], ["O", 0.5759, 0.3756, 0.7072], ["O", 0.0312, 0.55, 0.622], ["O", 0.9944, 0.1115, 0.8713], ["O", 0.4921, 0.9968, 0.62], ["Ti", 0.7496, 0.3717, 0.7224], ["O", 0.0927, 0.6317, 0.8617], ["Ti", 0.6423, 0.0921, 0.7726], ["Ti", 0.0405, 0.1537, 0.9448], ["O", 0.8249, 0.2222, 0.7908], ["O", 0.65, 0.8287, 0.62], ["O", 0.2393, 0.5185, 0.8671]]}, "definitions": "The barrier for holes is the channel's valence edge less the insulator's, and that for electrons is the insulator's conduction edge less the channel's. By our own rule, the glass's valence edge passes over one filled level for every 20 anions, which in oxides usually puts it 0.2 to 0.7 eV under the highest, and with nitrogen can put it further. Its conduction edge passes over up to as many empty levels that are spread over fewer than ten atoms.", "run_times": ["r²SCAN and HSE06 on the channel's crystal (4 atoms): 11 s on 16 vCPUs (Intel Xeon).", "melt, quench and vibrations of the glass with PET-MAD, 6 runs (98 atoms): 1,739 to 1,841 s each on 4 vCPUs (AMD EPYC).", "r²SCAN relaxation of the glass in the DFT code, 6 runs (98 atoms): 158 to 396 s each on 16 vCPUs (AMD EPYC).", "levels of the glass in the DFT code, once with HSE06 and twice with dielectric-dependent PBE0, 6 runs (98 atoms): 265 to 451 s each on 16 vCPUs (AMD EPYC, Intel Xeon).", "melt and quench of the insulator on the channel with PET-MAD, 10 runs (289 atoms): 745 to 2,217 s each on 16 vCPUs (AMD EPYC, Intel Xeon).", "r²SCAN relaxation of the stack in the DFT code, 10 runs (379 atoms): 471 to 1,445 s each on 16 vCPUs (AMD EPYC)."]}